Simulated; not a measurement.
{"formula": "Sr2ZnRhO6", "space_group": "Fm-3m", "property": "electric field gradients and quadrupole couplings", "method": {"name": "r²SCAN", "program": "dft", "known_error": "In our tests on 74 crystals, none a known magnet or with a U, 83 quadrupole couplings lay typically 10% from the measured ones, but small ones can be far off, and in four salts with nearly degenerate d orbitals Fe's Mössbauer splittings were mostly 1.6 to 3 times too large."}, "notes": ["The gradients are for atoms at rest. Vzz is the tensor's principal value of largest size. A coupling is the size of eQVzz/h, for the isotope's tabulated quadrupole moment Q (Stone, IAEA, INDC(NDS)-0833, 2021).", "The gradients are those of the magnetic state, whose order, uneven filling of the orbitals or slight distortion can give a site a gradient or an asymmetry that the structure's symmetry forbids. Where it makes a site's atoms differ, the largest is given. An NQR line leaves out the hyperfine field of that order, which would split it.", "The remaining notes are on the crystal's structure and ground state.", "r²SCAN can choose the wrong magnetic order, or give one to a crystal that really has none."], "caution": "The crystal's structure or ground state is in some doubt; see the notes after the results.", "structure": {"cell": {"a": 7.885}, "sites": [["Sr", "8c", 0.25, 0.25, 0.25], ["Zn", "4a", 0, 0, 0], ["Rh", "4b", 0.5, 0.5, 0.5], ["O", "24e", 0.257, 0, 0]], "relaxed_in": "r²SCAN", "starting_structure": "a calculated one from the Open Quantum Materials Database"}, "values": {"sites": {"Sr": {"Vzz_1e21_V_per_m2": 0.21, "asymmetry": 0.0, "isotope": "87Sr", "quadrupole_coupling_size_MHz": 1.53, "highest_NQR_line_MHz": 0.254}, "Zn": {"Vzz_1e21_V_per_m2": -0.098, "asymmetry": 0.0, "isotope": "67Zn", "quadrupole_coupling_size_MHz": 0.289, "highest_NQR_line_MHz": 0.087}, "Rh": {"Vzz_1e21_V_per_m2": -0.025, "asymmetry": 0.0}, "O": {"Vzz_1e21_V_per_m2": 9.48, "asymmetry": 0.0, "Vzz_axis": "along ⟨100⟩ (along its bonds to Rh and Zn)", "isotope": "17O", "quadrupole_coupling_size_MHz": 5.87, "highest_NQR_line_MHz": 1.76}}}, "ground_state": {"method": "r²SCAN", "program": "dft", "energy_above_hull_meV_per_atom": 0, "magnetic_order": "antiferromagnetic"}, "notes_on_the_results": {"notes": ["Among the atoms of O, Vzz lies along 3 different directions.", "By Löwdin's projections, O's p orbital along the axis of Vzz holds 1.53 electrons, and the two across it 1.72 each on average. These counts move charge from anions to cations, so they compare only between sites with like neighbours, and to about 0.03 electron. In our tests an imbalance of under 0.2 electron followed the gradient poorly.", "The remaining notes are on the crystal's structure and ground state.", "Without a U, the gap in r²SCAN of a compound with moments on an open d shell can be several times too narrow.", "The ground state leaves out spin–orbit coupling, which is strong on Rh, and can change or remove the moments, and with them the order and any gap."]}, "run_times": {"this_property": ["r²SCAN single point with electric field gradients (20 atoms, 150 k-points, spin-polarised): 26 s on 4 vCPUs (AMD EPYC).", "r²SCAN single point (20 atoms, 150 k-points, spin-polarised): 31 s on 4 vCPUs (AMD EPYC).", "Together these used 3.8 vCPU-minutes."]}}